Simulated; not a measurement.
{"series": "The ions of RhClBrₙ, in the gas", "what_changes": "the number of Br ligands, n", "about": "These values are gathered from the members' own records, and the series may have further members that aren't given here. A pair of members is compared in the methods that have both. The methods disagree on it if two put it in opposite orders, each by more than any stated margin, and it's otherwise too close to tell if one is within that margin. Signs are counted likewise. A percentage is null where the mean size is within the margin. Agreement between methods doesn't show that they're right.", "quantities": [{"quantity": "the vertical ionisation energy, in eV", "methods_and_checks": ["Single points in PySCF, in a triple-zeta basis with diffuse functions (quadruple zeta for CCSD(T)), on ωB97X-D3(BJ) structures, with a shared spin–orbit shift and, unless the value is vertical, zero-point energy. A member may never have been made. The check that follows covers only the members that are marked as within it. On 24 measured vertical ionisation energies of transition metals' compounds (d⁰ and d¹⁰ halides and oxides, metallocenes and two carbonyls), ωB97M-V is off by a mean of 0.22 eV (2.3%), which passes the limit of 5% that was set beforehand, as do its trends."], "members": [{"member": "RhCl", "ωB97M-V": 9.14, "PBE0-D3(BJ)": 9.0, "r²SCAN-D4": 8.88, "B2GP-PLYP-D3(BJ)": 9.08, "CCSD(T)": 9.07}, {"member": "RhClBr", "ωB97M-V": 10.15, "PBE0-D3(BJ)": 9.73, "r²SCAN-D4": 9.42, "B2GP-PLYP-D3(BJ)": 9.9, "CCSD(T)": 9.9}, {"member": "RhClBr2", "note": "The methods disagree on the spin of RhClBr2: the triplet is lower in PBE0-D3(BJ) and r²SCAN-D4, by up to 0.22 eV. The relaxed RhClBr2 is taken as the singlet in every method. The methods disagree on the spin of RhClBr2: the quintet is lower in r²SCAN-D4, by up to 0.05 eV. The relaxed RhClBr2 is taken as the singlet in every method. Its own record has more doubts.", "ωB97M-V": 9.81, "PBE0-D3(BJ)": 9.49, "r²SCAN-D4": 9.22, "B2GP-PLYP-D3(BJ)": 10.01, "CCSD(T)": 9.56}], "agreement": {"margin": 0.05, "all methods": {"on_each_member's_sign": {"agree": 3, "disagree": 0}, "on_each_pair's_order": {"agree": 2, "disagree": 1}}, "PBE0-D3(BJ) against ωB97M-V": {"on_each_member's_sign": {"agree": 3, "disagree": 0}, "on_each_pair's_order": {"agree": 3, "disagree": 0}, "mean_difference": -0.293, "mean_absolute_difference_as_percent_of_the_mean_size": 3.0, "mean_absolute_difference_in_changes_between_members_as_percent_of_their_mean_size": 27.7}, "r²SCAN-D4 against ωB97M-V": {"on_each_member's_sign": {"agree": 3, "disagree": 0}, "on_each_pair's_order": {"agree": 3, "disagree": 0}, "mean_difference": -0.527, "mean_absolute_difference_as_percent_of_the_mean_size": 5.4, "mean_absolute_difference_in_changes_between_members_as_percent_of_their_mean_size": 46.5}, "B2GP-PLYP-D3(BJ) against ωB97M-V": {"on_each_member's_sign": {"agree": 3, "disagree": 0}, "on_each_pair's_order": {"agree": 2, "disagree": 1}, "mean_difference": -0.0367, "mean_absolute_difference_as_percent_of_the_mean_size": 1.8, "mean_absolute_difference_in_changes_between_members_as_percent_of_their_mean_size": 44.6}, "CCSD(T) against ωB97M-V": {"on_each_member's_sign": {"agree": 3, "disagree": 0}, "on_each_pair's_order": {"agree": 3, "disagree": 0}, "mean_difference": -0.19, "mean_absolute_difference_as_percent_of_the_mean_size": 2.0, "mean_absolute_difference_in_changes_between_members_as_percent_of_their_mean_size": 17.8}}}, {"quantity": "the adiabatic ionisation energy, in eV", "methods_and_checks": ["Single points in PySCF, in a triple-zeta basis with diffuse functions (quadruple zeta for CCSD(T)), on ωB97X-D3(BJ) structures, with a shared spin–orbit shift and, unless the value is vertical, zero-point energy. A member may never have been made. Each ion has the lowest form that any start reached. Other isomers weren't searched for, and may lie lower. The check that follows covers only the members that are marked as within it. On 23 measured adiabatic ionisation energies of transition metals' compounds (small oxides, carbonyls, Cp compounds and three monofluorides), ωB97M-V is off by a mean of 0.22 eV (2.9%), which passes the limit of 5% that was set beforehand, as do its trends."], "members": [{"member": "RhCl", "ωB97M-V": 9.02, "PBE0-D3(BJ)": 8.91, "r²SCAN-D4": 8.78, "B2GP-PLYP-D3(BJ)": 9.05, "CCSD(T)": 8.95}, {"member": "RhClBr", "note": "The methods disagree on the spin of RhClBr⁺: the quintet is lower in PBE0-D3(BJ) and r²SCAN-D4, by up to 0.18 eV. The relaxed RhClBr⁺ is taken as the triplet in every method. In r²SCAN-D4 the adiabatic ionisation energy is above the vertical one, by up to 0.20 eV in electronic energy, which a method's own lowest structures and states couldn't give. These are single points on ωB97X-D3(BJ)'s, so at least one of the two values is poor there. Its own record has more doubts.", "ωB97M-V": 9.96, "PBE0-D3(BJ)": 9.81, "r²SCAN-D4": 9.61, "B2GP-PLYP-D3(BJ)": 9.75, "CCSD(T)": 9.78}, {"member": "RhClBr2", "note": "The methods disagree on the spin of RhClBr2: the triplet is lower in PBE0-D3(BJ) and r²SCAN-D4, by up to 0.22 eV. The relaxed RhClBr2 is taken as the singlet in every method. The methods disagree on the spin of RhClBr2: the quintet is lower in r²SCAN-D4, by up to 0.05 eV. The relaxed RhClBr2 is taken as the singlet in every method. Its own record has more doubts.", "ωB97M-V": 9.87, "PBE0-D3(BJ)": 9.35, "r²SCAN-D4": 8.99, "B2GP-PLYP-D3(BJ)": 9.3, "CCSD(T)": 9.56}], "agreement": {"margin": 0.05, "all methods": {"on_each_member's_sign": {"agree": 3, "disagree": 0}, "on_each_pair's_order": {"agree": 3, "disagree": 0}}, "PBE0-D3(BJ) against ωB97M-V": {"on_each_member's_sign": {"agree": 3, "disagree": 0}, "on_each_pair's_order": {"agree": 3, "disagree": 0}, "mean_difference": -0.26, "mean_absolute_difference_as_percent_of_the_mean_size": 2.7, "mean_absolute_difference_in_changes_between_members_as_percent_of_their_mean_size": 43.6}, "r²SCAN-D4 against ωB97M-V": {"on_each_member's_sign": {"agree": 3, "disagree": 0}, "on_each_pair's_order": {"agree": 3, "disagree": 0}, "mean_difference": -0.49, "mean_absolute_difference_as_percent_of_the_mean_size": 5.1, "mean_absolute_difference_in_changes_between_members_as_percent_of_their_mean_size": 68.1}, "B2GP-PLYP-D3(BJ) against ωB97M-V": {"on_each_member's_sign": {"agree": 3, "disagree": 0}, "on_each_pair's_order": {"agree": 3, "disagree": 0}, "mean_difference": -0.25, "mean_absolute_difference_as_percent_of_the_mean_size": 2.8, "mean_absolute_difference_in_changes_between_members_as_percent_of_their_mean_size": 63.8}, "CCSD(T) against ωB97M-V": {"on_each_member's_sign": {"agree": 3, "disagree": 0}, "on_each_pair's_order": {"agree": 3, "disagree": 0}, "mean_difference": -0.187, "mean_absolute_difference_as_percent_of_the_mean_size": 1.9, "mean_absolute_difference_in_changes_between_members_as_percent_of_their_mean_size": 25.5}}}, {"quantity": "the adiabatic electron affinity, in eV", "methods_and_checks": ["Single points in PySCF, in a triple-zeta basis with diffuse functions (quadruple zeta for CCSD(T)), on ωB97X-D3(BJ) structures, with a shared spin–orbit shift and, unless the value is vertical, zero-point energy. A member may never have been made. Each ion has the lowest form that any start reached. Other isomers weren't searched for, and may lie lower. The check that follows covers only the members that are marked as within it. On 36 measured adiabatic electron affinities of transition metals' compounds (mostly oxides and carbonyls, with only two halides), ωB97M-V is off by a mean of 0.20 eV (9.8%), which passes the limit of 12% that was set beforehand, as do its trends."], "members": [{"member": "RhCl", "note": "In ωB97M-V, RhCl⁻ is a mixture of spins (⟨S²⟩ is 1.00, against 0.75 for a pure doublet), and no energy is corrected for that.", "ωB97M-V": 1.52, "PBE0-D3(BJ)": 1.5, "r²SCAN-D4": 1.64, "B2GP-PLYP-D3(BJ)": 1.41, "CCSD(T)": 1.58}, {"member": "RhClBr", "ωB97M-V": 3.47, "PBE0-D3(BJ)": 3.24, "r²SCAN-D4": 3.23, "B2GP-PLYP-D3(BJ)": 3.53, "CCSD(T)": 3.47}, {"member": "RhClBr2", "note": "The methods disagree on the spin of RhClBr2: the triplet is lower in PBE0-D3(BJ) and r²SCAN-D4, by up to 0.22 eV. The relaxed RhClBr2 is taken as the singlet in every method. The methods disagree on the spin of RhClBr2: the quintet is lower in r²SCAN-D4, by up to 0.05 eV. The relaxed RhClBr2 is taken as the singlet in every method. Its own record has more doubts.", "ωB97M-V": 4.21, "PBE0-D3(BJ)": 4.09, "r²SCAN-D4": 3.93, "B2GP-PLYP-D3(BJ)": 3.81, "CCSD(T)": 4.07}], "agreement": {"margin": 0.05, "all methods": {"on_each_member's_sign": {"agree": 3, "disagree": 0}, "on_each_pair's_order": {"agree": 3, "disagree": 0}}, "PBE0-D3(BJ) against ωB97M-V": {"on_each_member's_sign": {"agree": 3, "disagree": 0}, "on_each_pair's_order": {"agree": 3, "disagree": 0}, "mean_difference": -0.123, "mean_absolute_difference_as_percent_of_the_mean_size": 4.0, "mean_absolute_difference_in_changes_between_members_as_percent_of_their_mean_size": 7.8}, "r²SCAN-D4 against ωB97M-V": {"on_each_member's_sign": {"agree": 3, "disagree": 0}, "on_each_pair's_order": {"agree": 3, "disagree": 0}, "mean_difference": -0.133, "mean_absolute_difference_as_percent_of_the_mean_size": 7.0, "mean_absolute_difference_in_changes_between_members_as_percent_of_their_mean_size": 14.9}, "B2GP-PLYP-D3(BJ) against ωB97M-V": {"on_each_member's_sign": {"agree": 3, "disagree": 0}, "on_each_pair's_order": {"agree": 3, "disagree": 0}, "mean_difference": -0.15, "mean_absolute_difference_as_percent_of_the_mean_size": 6.2, "mean_absolute_difference_in_changes_between_members_as_percent_of_their_mean_size": 17.1}, "CCSD(T) against ωB97M-V": {"on_each_member's_sign": {"agree": 3, "disagree": 0}, "on_each_pair's_order": {"agree": 3, "disagree": 0}, "mean_difference": -0.0267, "mean_absolute_difference_as_percent_of_the_mean_size": 2.2, "mean_absolute_difference_in_changes_between_members_as_percent_of_their_mean_size": 7.4}}}, {"quantity": "the peak of the total cross section for ionisation by electrons, in Å²", "methods_and_checks": ["The binary-encounter-Bethe (BEB) model, on PySCF's Hartree–Fock orbitals with its threshold moved to DFT's ionisation energy, or on G₀W₀'s levels from ωB97X-D3(BJ). Both have core potentials beyond Ne. On 1 measured peak cross section of a transition metal's compound, BEB on Hartree–Fock's levels is off by 0.30 Å² (2.0%), but that is too few to judge."], "members": [{"member": "RhCl", "BEB on Hartree–Fock's levels": 9.35, "BEB on G₀W₀'s levels": 10.6}, {"member": "RhClBr", "BEB on Hartree–Fock's levels": 11.8, "BEB on G₀W₀'s levels": 13.2}, {"member": "RhClBr2", "note": "The methods disagree on the spin of RhClBr2: the triplet is lower in PBE0-D3(BJ) and r²SCAN-D4, by up to 0.22 eV. The relaxed RhClBr2 is taken as the singlet in every method. The methods disagree on the spin of RhClBr2: the quintet is lower in r²SCAN-D4, by up to 0.05 eV. The relaxed RhClBr2 is taken as the singlet in every method.", "BEB on Hartree–Fock's levels": 15.1, "BEB on G₀W₀'s levels": 17.6}], "agreement": {"BEB on G₀W₀'s levels against BEB on Hartree–Fock's levels": {"on_each_member's_sign": {"agree": 3, "disagree": 0}, "on_each_pair's_order": {"agree": 3, "disagree": 0}, "mean_difference": 1.72, "mean_absolute_difference_as_percent_of_the_mean_size": 14.2, "mean_absolute_difference_in_changes_between_members_as_percent_of_their_mean_size": 21.7}}}, {"quantity": "the mean static electronic polarisability, in Å³", "methods_and_checks": ["ωB97M-V without its VV10 term, in PySCF, with all electrons in x2c-TZVPPall and diffuse functions. The polarisability is the electronic part alone, from the dipole in small static fields. The check that follows covers only the members that are marked as within it. On 16 measured polarisabilities (of hydrides, halides, three metallocenes and OsO4), ωB97M-V is off by a mean of 0.31 Å³ (3.6%), which passes the limit of 6% that was set beforehand, as do its trends."], "members": [{"member": "RhCl", "ωB97M-V": 7.9}, {"member": "RhClBr", "ωB97M-V": 11.5}, {"member": "RhClBr2", "note": "The methods disagree on the spin of RhClBr2: the triplet is lower in PBE0-D3(BJ) and r²SCAN-D4, by up to 0.22 eV. The relaxed RhClBr2 is taken as the singlet in every method. The methods disagree on the spin of RhClBr2: the quintet is lower in r²SCAN-D4, by up to 0.05 eV. The relaxed RhClBr2 is taken as the singlet in every method.", "ωB97M-V": 14.8}]}]}